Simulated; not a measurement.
{"formula": "MgZr2Pd2Zn2", "space_group": "C2/m", "property": "relaxed structure and formation energy", "method": {"name": "r²SCAN", "program": "dft", "known_error": "On alloys and other crystals with few anions or none in our tests, it missed measured formation enthalpies by 0.05 eV per atom and volumes by 1.5% on average. Its competing phases and elements may have used any of our builds. Put on one zero, their energies agreed within 0.13 meV per atom in nine of ten, but about one magnetic run in fifty ended in another state."}, "notes": ["A learned potential took the relaxation's first steps, and DFT finished it. No distortion of lower symmetry was looked for, except any that an order of spins or orbitals brings, so the crystal may be unstable against one.", "The hull is built from a list of measured and predicted phases of these elements, in the same method. Most of those were relaxed by a learned potential and then loosely by DFT, which in a few left the potential's cell as it was.", "In our tests the cohesive energies of 22 transition metals missed by 0.4 eV per atom on average, and a compound carries its elements' errors in proportion.", "The states at the Fermi level are averaged over about 0.1 eV.", "Our list of phases has no other structure of this formula, so none was compared."], "values": {"formation_energy_eV_per_atom": -0.507, "energy_above_hull_meV_per_atom": 54, "cohesive_energy_eV_per_atom": 3.97, "band_gap_eV": 0.0, "states_at_fermi_level_per_eV_per_atom": 0.57, "unenhanced_sommerfeld_coefficient_mJ_per_K2_per_mol_of_atoms": 1.34, "density_g_per_cm3": 7.51, "volume_Å3_per_atom": 17.38, "magnetic_order": "none", "dimensions_of_bonding": 3, "is_polar": false, "nearest_neighbours_Å": {"Zn–Zn": 2.47, "Pd–Zn": 2.57, "Mg–Zn": 2.65, "Zr–Pd": 2.78}, "neighbours": {"Mg": "2 Zn at 2.65 Å, 4 Pd at 2.69 Å and 6 Zr (2 at 3.15 and 4 at 3.21 Å)", "Zr": "4 Pd (1 at 2.78, 1 at 2.83 and 2 at 2.87 Å), 5 Zn (1 at 2.90, 2 at 2.94 and 2 at 3.16 Å), 3 Mg (1 at 3.15 and 2 at 3.21 Å) and 3 Zr (1 at 3.45 and 2 at 3.79 Å) [1 more Pd at 3.55 Å]", "Pd": "3 Zn (1 at 2.57 and 2 at 2.75 Å), 2 Mg at 2.69 Å, 4 Zr (1 at 2.78, 1 at 2.83 and 2 at 2.87 Å) and 1 Pd at 3.11 Å", "Zn": "1 Zn at 2.47 Å, 3 Pd (1 at 2.57 and 2 at 2.75 Å), 1 Mg at 2.65 Å and 5 Zr (1 at 2.90, 2 at 2.94 and 2 at 3.16 Å)"}, "lowest_mixture_of_other_formulas": [{"formula": "MgZrPd2", "space_group": "Fm-3m", "share_of_atoms": 0.571, "formation_energy_eV_per_atom": -0.7, "structure_is_from": "the Materials Project"}, {"formula": "ZrZn2", "space_group": "Fd-3m", "share_of_atoms": 0.429, "formation_energy_eV_per_atom": -0.374, "structure_is_from": "the Materials Project"}], "energy_above_that_mixture_meV_per_atom": 54}, "structure": {"cell": {"a": 9.189, "b": 4.396, "c": 6.378, "beta": 109.17}, "sites": [["Mg", "2a", 0, 0, 0], ["Zr", "4i", 0.3583, 0, 0.2438], ["Pd", "4i", 0.3494, 0, 0.7966], ["Zn", "4i", 0.1146, 0, 0.4397]], "relaxed_in": "r²SCAN", "before_relaxation": {"source": "a calculated one from the Alexandria database", "space_group": "C2/m", "cell": {"a": 9.232, "b": 4.419, "c": 6.467, "beta": 109.33}, "sites": [["Mg", "2a", 0, 0, 0], ["Zr", "4i", 0.3589, 0, 0.2436], ["Pd", "4i", 0.3491, 0, 0.799], ["Zn", "4i", 0.1152, 0, 0.439]]}}, "notes_on_the_results": {"notes": ["The formation energy is relative to hcp Mg, ω-Zr (lower in r²SCAN than its usual form), fcc Pd (ferromagnetic in r²SCAN, unlike the real metal; the moments lower that metal by about 10 meV per Pd atom) and hcp Zn.", "No lower state came from starting with parallel or opposed spins."]}, "run_times": {"relaxation_and_ground_state": ["The learned potential PET-MAD, first guess at the structure, which DFT may not use (7 atoms): 15 s on 4 vCPUs (AMD EPYC).", "r²SCAN single point, 7 runs (7 atoms): from 8 s (288 k-points, light settings) to 26 s (288 k-points, spin-polarised, light settings) on 4 vCPUs (AMD EPYC), summing to 1.8 min.", "r²SCAN single point, 5 runs: from 10 s (7 atoms, 784 k-points) to 15 s (14 atoms, 144 k-points, spin-polarised, light settings) on 16 vCPUs, summing to 62 s.", "r²SCAN relaxation (7 atoms, 384 k-points, 5 steps): 12 s on 16 vCPUs (AMD EPYC).", "r²SCAN single point with band energies (7 atoms, 405 k-points, bands at 546 k-points): 11 s on 16 vCPUs (AMD EPYC).", "Together these used 31 vCPU-minutes."]}}